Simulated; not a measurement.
{"formula": "NaNb3Cl8", "space_group": "R-3m", "property": "phonon spectrum", "method": {"name": "harmonic phonons by finite displacements in r²SCAN", "program": "Our DFT code for the forces and phonopy 4.13 for the interpolation, with our own scripts for the force constants and sums", "known_error": "In our tests of r²SCAN, 11 of 136 crystals with a measured structure had an imaginary mode, and in 7 crystals whose lowest mode was at 20i to 73i cm⁻¹, VASP's lay within 9 cm⁻¹ of it."}, "notes": ["The force constants are from frozen waves at 6 distinct wavevectors, on a superlattice that is at least 13 Å across.", "Its magnetic state has less symmetry than its space group, as has any distortion that comes with it, which can split modes, and where it makes two kinds of one named point, the softer is listed.", "The LO–TO splitting is from Born charges and ε∞ found by perturbation theory in our DFT code with PBEsol+U, on the crystal as relaxed in PBEsol+U, with a U of 3.5 eV on Nb, so the longitudinal modes and the highest frequency are less sure than the rest.", "The optical frequencies at Γ are without the shift of the longitudinal modes.", "The zone's boundary is listed only where a wave doubles the cell.", "The dispersion's lines are in the reciprocal axes of the conventional cell, and run from Γ up to the wave that doubles the primitive cell. A point with * is interpolated, which is least sure for the lowest branches, and can make a real mode imaginary. At ζ = 0 the longitudinal modes have their shift for that direction. The moments make some equivalent directions unlike. Each line is only one of those, and its indices don't say which.", "A negative frequency is an imaginary one.", "Wavevectors q are in the reciprocal axes of the conventional cell.", "The remaining notes are on the crystal's structure and ground state.", "r²SCAN can choose the wrong magnetic order, or give one to a crystal that really has none."], "caution": "Some of these results are doubtful; see the notes after them.", "structure": {"cell": {"a": 6.811, "c": 42.197}, "sites": [["Na", "3a", 0, 0, 0], ["Na", "3b", 0, 0, 0.5], ["Nb", "18h", 0.1347, 0.8653, 0.0882], ["Cl", "6c", 0, 0, 0.1324], ["Cl", "6c", 0, 0, 0.3903], ["Cl", "18h", 0.1648, 0.8352, 0.2122], ["Cl", "18h", 0.1646, 0.8354, 0.9524]], "relaxed_in": "r²SCAN", "starting_structure": "a calculated one from the Materials Cloud three-dimensional crystals database, as copied in the data set Massive Atomic Diversity"}, "values": {"has_imaginary_modes": true, "most_imaginary_frequency_cm-1": -38, "most_imaginary_at": "q = (0, 1/2, 1)", "highest_frequency_cm-1": 374, "optical_frequencies_at_gamma_cm-1": [25, 25, 44, 74, 75, 86, 93, 100, 111, 111, 117, 117, 119, 140, 142, 147, 148, 148, 155, 170, 176, 176, 176, 178, 179, 188, 188, 190, 194, 201, 202, 204, 206, 209, 209, 209, 210, 211, 214, 217, 217, 228, 239, 240, 240, 241, 244, 245, 248, 253, 253, 256, 256, 258, 258, 266, 266, 285, 286, 294, 295, 322, 322, 331, 332, 333, 334, 366, 373], "highest_longitudinal_frequency_at_gamma_cm-1": 374, "frequencies_at_zone_boundary_cm-1": {"q = (0, 1/2, 1)": [-38, -21, 50, 66, 66, 67, 71, 83, 87, 91, 102, 104, 106, 109, 111, 118, 123, 141, 144, 147, 148, 154, 160, 167, 167, 169, 181, 182, 184, 185, 192, 194, 200, 200, 206, 206, 212, 214, 214, 214, 218, 219, 220, 221, 223, 227, 233, 235, 237, 237, 243, 247, 250, 250, 266, 267, 268, 270, 277, 277, 289, 291, 306, 307, 317, 318, 324, 325, 337, 339, 356, 356], "q = (1/2, 0, 1/2)": [-31, 23, 56, 59, 68, 69, 72, 78, 82, 90, 103, 105, 105, 112, 114, 117, 131, 135, 140, 146, 153, 156, 158, 166, 167, 169, 181, 182, 185, 190, 190, 192, 200, 200, 206, 206, 212, 213, 214, 214, 218, 219, 220, 221, 223, 226, 234, 235, 237, 237, 243, 247, 249, 250, 266, 267, 269, 270, 276, 277, 290, 290, 306, 308, 317, 318, 324, 325, 337, 340, 355, 357], "q = (0, 0, 3/2)": [14, 14, 18, 19, 27, 33, 69, 77, 86, 90, 107, 108, 111, 111, 118, 124, 140, 142, 148, 149, 153, 155, 170, 171, 176, 176, 183, 184, 186, 186, 191, 194, 201, 202, 204, 207, 208, 209, 210, 210, 211, 214, 216, 219, 237, 239, 240, 240, 243, 245, 246, 248, 253, 253, 256, 257, 258, 258, 266, 266, 285, 286, 294, 295, 322, 323, 331, 332, 334, 334, 373, 373]}, "dispersion_cm-1": {"(ζ, 0, 0)": {"ζ = 0": [0, 0, 0, 25, 25, 44, 74, 75, 86, 93, 100, 111, 111, 117, 117, 119, 140, 142, 148, 148, 148, 155, 170, 175, 176, 176, 177, 180, 188, 188, 190, 194, 201, 202, 204, 206, 209, 209, 210, 211, 211, 214, 217, 219, 229, 239, 240, 240, 242, 245, 246, 253, 253, 256, 256, 257, 258, 262, 266, 271, 285, 286, 294, 298, 322, 323, 331, 332, 333, 337, 366, 373], "ζ = 3/4*": [19, 31, 32, 39, 58, 66, 69, 73, 83, 88, 97, 99, 108, 110, 119, 124, 130, 139, 144, 149, 150, 156, 163, 169, 170, 177, 180, 184, 186, 187, 191, 194, 198, 198, 202, 203, 210, 212, 213, 213, 217, 218, 219, 222, 227, 232, 238, 239, 239, 240, 248, 250, 250, 251, 262, 262, 263, 266, 274, 274, 287, 288, 300, 301, 319, 320, 328, 329, 335, 337, 362, 364], "ζ = 3/2": [-38, -21, 50, 66, 66, 67, 71, 83, 87, 91, 102, 104, 106, 109, 111, 118, 123, 141, 144, 147, 148, 154, 160, 167, 167, 169, 181, 182, 184, 185, 192, 194, 200, 200, 206, 206, 212, 214, 214, 214, 218, 219, 220, 221, 223, 227, 233, 235, 237, 237, 243, 247, 250, 250, 266, 267, 268, 270, 277, 277, 289, 291, 306, 307, 317, 318, 324, 325, 337, 339, 356, 356]}, "(ζ, ζ, 0)": {"ζ = 0": [0, 0, 0, 25, 25, 44, 74, 75, 86, 93, 100, 111, 111, 117, 117, 119, 140, 142, 147, 148, 148, 155, 170, 175, 176, 176, 178, 180, 188, 188, 190, 194, 201, 202, 204, 206, 209, 209, 210, 211, 211, 214, 217, 218, 228, 239, 240, 241, 242, 245, 247, 253, 253, 256, 256, 258, 258, 262, 266, 270, 285, 287, 294, 297, 322, 322, 331, 332, 333, 336, 366, 373], "ζ = 1/3*": [39, 52, 58, 66, 70, 79, 83, 88, 97, 100, 103, 104, 107, 110, 111, 114, 126, 128, 140, 146, 156, 156, 161, 165, 170, 173, 183, 185, 187, 187, 188, 188, 198, 199, 205, 206, 211, 212, 213, 214, 216, 217, 220, 222, 222, 227, 228, 228, 237, 238, 247, 247, 257, 258, 261, 263, 267, 267, 276, 276, 294, 295, 302, 303, 314, 316, 331, 331, 334, 335, 354, 355], "ζ = 1/2": [48, 58, 64, 65, 71, 75, 79, 84, 90, 91, 102, 108, 109, 112, 112, 126, 126, 141, 143, 147, 152, 155, 165, 167, 175, 176, 181, 182, 183, 184, 189, 193, 199, 201, 203, 203, 209, 209, 213, 214, 215, 216, 222, 223, 224, 226, 227, 232, 240, 241, 241, 241, 251, 251, 262, 262, 267, 268, 278, 278, 294, 295, 304, 304, 314, 316, 324, 325, 337, 339, 356, 357]}, "(0, 0, ζ)": {"ζ = 0": [0, 0, 0, 25, 25, 44, 74, 75, 86, 93, 100, 111, 111, 117, 117, 119, 140, 142, 147, 148, 149, 158, 170, 175, 176, 177, 177, 180, 188, 188, 190, 194, 201, 202, 204, 206, 209, 209, 209, 210, 211, 214, 217, 218, 238, 239, 240, 240, 243, 245, 245, 249, 253, 253, 256, 256, 258, 258, 266, 267, 285, 286, 294, 295, 322, 323, 331, 332, 333, 335, 373, 374], "ζ = 3/4*": [8, 8, 16, 22, 23, 41, 71, 76, 86, 92, 103, 111, 111, 113, 118, 123, 140, 142, 148, 148, 151, 157, 171, 172, 174, 178, 181, 181, 187, 187, 191, 194, 201, 202, 204, 206, 209, 209, 210, 210, 211, 214, 216, 219, 238, 239, 240, 240, 243, 245, 246, 249, 253, 253, 256, 257, 258, 258, 266, 266, 285, 286, 294, 295, 322, 323, 331, 332, 333, 334, 373, 374], "ζ = 3/2": [14, 14, 18, 19, 27, 33, 69, 77, 86, 90, 107, 108, 111, 111, 118, 124, 140, 142, 148, 149, 153, 155, 170, 171, 176, 176, 183, 184, 186, 186, 191, 194, 201, 202, 204, 207, 208, 209, 210, 210, 211, 214, 216, 219, 237, 239, 240, 240, 243, 245, 246, 248, 253, 253, 256, 257, 258, 258, 266, 266, 285, 286, 294, 295, 322, 323, 331, 332, 334, 334, 373, 373]}}, "density_of_states": {"bin_width_cm-1": 20, "percent_of_modes": [0, 2, 3, 4, 5, 6, 4, 6, 6, 10, 12, 9, 8, 7, 4, 4, 6, 2, 1], "percent_imaginary": 0.2}, "mean_frequency_cm-1": null, "zero_point_energy_meV_per_atom": null, "vibrational_entropy_J_per_K_mol_atoms": null, "isochoric_heat_capacity_J_per_K_mol_atoms": null}, "ground_state": {"method": "r²SCAN", "program": "our DFT code", "energy_above_hull_meV_per_atom": 35, "magnetic_order": "antiferromagnetic"}, "notes_on_the_results": {"notes": ["There are imaginary modes at 2 of the 6 wavevectors that were calculated. The lowest calculated mode is 38i cm⁻¹ at q = (0, 1/2, 1). It has 58% of its kinetic energy on Nb, 31% on Cl and 11% on Na, and moves the atoms mostly perpendicular to c. Na moves furthest. So the crystal would distort at 0 K, unless zero-point motion prevents it. Heat can make such a structure stable, which harmonic phonons can't show.", "The sums over the modes don't count as values, since they need every mode to be real. With every imaginary mode, which is 0.2% of all, taken as a real one of the same size, the sums over the zone give a mean frequency of 200 cm⁻¹, a zero-point energy of 37.1 meV per atom, and at 298 K an entropy of 30.0 and a heat capacity of 22.9 J/(K·mol of atoms). The lowest gap in the spectrum runs from 278 to 285 cm⁻¹.", "The forces are those of its calculated antiferromagnetic order at 0 K.", "The remaining notes are on the crystal's structure and ground state.", "In its magnetic order, a distortion shifts atoms by up to 0.02 Å, which is averaged out in the structure that is given.", "Without a U, the gap in r²SCAN of a compound with moments on an open d shell can be several times too narrow."]}, "run_times": {"this_property": ["Our DFT code, r²SCAN single point, 188 runs (spin-polarised): from 65 s (24 atoms, 64 k-points) to 9.3 min (48 atoms, 32 k-points) on 16 vCPUs, summing to 14 h.", "Our DFT code, PBEsol+U single point, 3 runs (24 atoms, spin-polarised): from 34 s to 58 s (both of those: 12 k-points, light settings) on 4 vCPUs (Intel Xeon), summing to 2.2 min.", "Our DFT code, PBEsol+U single point, 2 runs (24 atoms, 24 k-points, spin-polarised): 20 to 32 s each on 16 vCPUs.", "Our DFT code, PBEsol+U search for the lowest filling of the orbitals, 3 runs (24 atoms, spin-polarised, light settings): from 3.6 min (6 k-points) to 14 min (9 k-points) on 4 vCPUs (Intel Xeon), summing to 22 min.", "Our DFT code, PBEsol+U relaxation, 3 runs (24 atoms, spin-polarised): from 2.1 min (24 k-points, 12 steps) to 2.7 min (24 k-points, 15 steps) on 16 vCPUs (Intel Xeon), summing to 6.9 min.", "Our DFT code, PBEsol+U single point with band energies, 2 runs (24 atoms, 96 k-points, spin-polarised): 3.0 min (bands at 37 k-points) and 3.9 min (bands at 53 k-points) on 16 vCPUs (Intel Xeon).", "Our DFT code, PBEsol+U DFPT permittivity and Born charges with their ground state (24 atoms, 32 k-points, 64-point k-mesh for the field's response in a reduced basis, spin-polarised): 13 min on 16 vCPUs (Intel Xeon).", "phonopy, phonon spectrum and thermal properties from given force constants (24 atoms): 9 s on 4 vCPUs (AMD EPYC).", "phonopy, phonon density of states from given force constants (24 atoms): 4 s on 4 vCPUs (AMD EPYC).", "phonopy, phonon dispersion from given force constants (24 atoms): 2 s on 4 vCPUs (AMD EPYC).", "Together these used 234 vCPU-hours."]}}